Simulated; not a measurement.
{"formula": "Mg2Ge", "space_group": "Fm-3m", "property": "point defect", "of": {"defect": "N on Ge's site"}, "method": {"name": "HSE06 supercell at one k-point, with the atoms held where r²SCAN left them after a search in PBEsol, and corrected for its size", "program": "VASP 6.6.1, with our DFT code for the band gap and the permittivities, and pydefect 0.10.1 for the correction", "known_error": "Twenty donors' levels were 0.13 eV from measured ones on average, but the eight deeper than 0.1 eV were 0.3 off and the worst 1.2."}, "notes": ["Charges from +1 to −1 were calculated, in a supercell of 48 atoms whose images lie 11.0 Å apart. There, at one mean-value k-point, away from Γ, VASP relaxed nine defect structures with PBEsol, and then, with r²SCAN, the best at each charge that the defect held. A relaxation stops, often at its first step in the second functional, once it is predicted to gain under 4 meV more in the first or 8 meV in the second, and that gain is counted. One that runs out of steps may have up to 50 meV left. The size correction (after Kumagai and Oba) uses a static permittivity of 19.6.", "Only the nearest neighbours are listed, so longer bonds may be left out.", "A shallow level's depth isn't the hybrid's own, since the model takes its mass and permittivity from the study in r²SCAN."], "caution": "Some of these results are doubtful; see the notes after them.", "structure": {"cell": {"a": 6.367}, "sites": [["Mg", "8c", 0.25, 0.25, 0.25], ["Ge", "4a", 0, 0, 0]], "relaxed_in": "r²SCAN", "starting_structure": "a measured one from the Crystallography Open Database"}, "values": {"host_band_gap_eV": 0.51, "stable_charges": [1, 0], "transition_levels": [{"charges": "+1/0", "above_valence_band_eV": 0.51, "below_conduction_band_eV": 0.0, "kind": "shallow donor"}]}, "ground_state": {"method": "r²SCAN", "program": "our DFT code", "energy_above_hull_meV_per_atom": 0, "magnetic_order": "none"}, "notes_on_the_results": {"notes": ["VASP then ran HSE06 on three of the defect's structures and on the perfect cell, with the atoms held. Those are the states that were stable in r²SCAN or might become so, and the hybrid hasn't tested any other charge. The valence-band top is the perfect cell's highest level, moved by r²SCAN's step from its k-point to the true top, and the gap of 0.5 eV is HSE06's by our DFT code.", "As the Fermi level rises through the gap, the defect's charge goes from +1 to 0. (+1/0) is shallow: no deeper state of its electron was found, and a hydrogen-like model with a calculated band mass of 0.26 free-electron masses binds it by under 0.01 eV. No negative state was found to be stable in the gap (though the crossing (+1/−1) lies only 0.12 eV inside the conduction band).", "Counting from the valence-band top, the study from r²SCAN's energies, in the same gap, has (+1/0) at 0.41 eV.", "At a charge of +1, it has 4 Mg at 2.14 Å, where Ge had 8 Mg at 2.76 Å (of which 4 Mg are now 3.43 Å away), and lies 0.8 Å off the site.", "At a charge of −1 the extra electrons spread widely from each of the search's usual starting structures that settled in PBEsol, whose conduction band lies too low. So three distorted starting structures were relaxed again at a k-point where that band lies 0.61 eV higher. The lowest structure that kept those electrons localised gave no such state back at the usual k-point, with its atoms held. A DX centre isn't ruled out.", "The remaining notes are on the crystal's structure and ground state.", "In r²SCAN, a gap as narrow as this crystal's is often half the real one, or less."]}, "run_times": {"this_property": ["Our DFT code, r²SCAN single point (3 atoms, 5×5×5 k-mesh): 3 s on 4 vCPUs (Intel Xeon).", "Our DFT code, HSE06 single point with band energies (3 atoms, 6×6×6 k-mesh, bands at 1 k-point): 9 s on 16 vCPUs (Intel Xeon).", "Our DFT code, r²SCAN single point with band energies (3 atoms, 7×7×7 k-mesh, bands at 4 k-points): 4 s on 4 vCPUs (Intel Xeon).", "Our DFT code, r²SCAN DFPT Γ-point phonons, permittivity and Born charges with their ground state (3 atoms, 6×6×6 k-mesh, 9×9×9 k-mesh for the density and further k-points of its own for the field's response): 27 s on 4 vCPUs (Intel Xeon).", "pydefect, finite-size charge corrections, 11 runs: 1 to 2 s each on 4 vCPUs (AMD EPYC), summing to 21 s.", "Its runs, timed or not, include those on the perfect crystal, and the semilocal search for the defect's structures."]}}